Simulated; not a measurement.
{"formula": "Sr4MnAs4", "space_group": "P4_2/nmc", "property": "band gap", "method": {"name": "HSE06, without phonons or spin–orbit coupling", "program": "dft", "known_error": "In our tests HSE06 and r²SCAN disagreed on which magnets are half-metals, as on Co₂MnSi and Co₂FeSi, and we have no test of one spin's gap against measurement."}, "notes": ["The run keeps the crystal's symmetry, so it could miss a gap that needs orbitals or charges to order.", "HSE06 exaggerates a metal's splitting of the spins, and can make a half-metal of one that really has no such gap, or no moments.", "The remaining notes are on the crystal's structure and ground state.", "r²SCAN+rVV10 can give a metal moments that are too large, or that the real one lacks, and can choose the wrong order."], "structure": {"origin_choice": 2, "cell": {"a": 8.961, "c": 6.482}, "sites": [["Sr", "8g", 0.25, 0.0205, 0.5663], ["Mn", "2a", 0.75, 0.25, 0.75], ["As", "8g", 0.25, 0.5215, 0.0522]], "relaxed_in": "r²SCAN+rVV10", "starting_structure": "a calculated one from the Alexandria database"}, "values": {"band_gap_eV": 0.0, "gap_of_one_spin_eV": 2.07}, "ground_state": {"method": "r²SCAN+rVV10", "program": "dft", "energy_above_hull_meV_per_atom": 79, "band_gap_eV": 0.0, "magnetic_order": "ferromagnetic"}, "notes_on_the_results": {"notes": ["The valence and conduction bands overlap, by at least 0.29 eV.", "It is a half-metal in HSE06: the minority spin has a gap of 2.07 eV, with the Fermi level about 0.4 eV above the gap's lower edge.", "In r²SCAN+rVV10 it is a half-metal too."]}, "run_times": {"this_property": ["HSE06 single point with band energies (18 atoms, 45 k-points, bands at 10 k-points, spin-polarised): 71 s on 32 vCPUs (AMD EPYC).", "HSE06 single point (18 atoms, 45 k-points, spin-polarised): 56 s on 16 vCPUs (AMD EPYC).", "Together these used 53 vCPU-minutes."]}}